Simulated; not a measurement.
{"formula": "C7H8AgN3O4", "space_group": "P-1", "property": "effective masses", "method": {"name": "r²SCAN+rVV10 without spin–orbit coupling or phonons, as the bare bands' conductivity masses, averaged over each edge's carriers at 300 K", "program": "The DFT code and BoltzTraP2 26.3.1"}, "notes": ["A carrier's mass is the harmonic mean over directions.", "The distance to the next band is the least at one k-point, among the states within 0.1 eV of the edge.", "Coordinates of k are in the reciprocal axes of the conventional cell.", "The remaining notes are on the crystal's structure and ground state.", "r²SCAN+rVV10 puts Cu's and Ag's filled d levels too high, so such a compound's gap is typically 0.6 to 1.1 eV too narrow, and can close."], "structure": {"cell": {"a": 7.805, "b": 7.908, "c": 8.685, "alpha": 106.73, "beta": 113.23, "gamma": 101.25}, "sites": [["Ag", "2i", 0.1801, 0.3503, 0.4396], ["C", "2i", 0.04, 0.4144, 0.7111], ["C", "2i", 0.1246, 0.6922, 0.9501], ["C", "2i", 0.1832, 0.3608, 0.8237], ["C", "2i", 0.2272, 0.1948, 0.7443], ["C", "2i", 0.268, 0.0629, 0.8343], ["C", "2i", 0.2594, 0.6436, 0.0743], ["C", "2i", 0.2893, 0.4756, 0.0112], ["O", "2i", 0.2753, 0.0183, 0.5226], ["O", "2i", 0.3536, 0.1066, 0.2734], ["O", "2i", 0.399, 0.6974, 0.7159], ["O", "2i", 0.4301, 0.6543, 0.4715], ["N", "2i", 0.0137, 0.5776, 0.772], ["N", "2i", 0.2343, 0.1755, 0.5944], ["N", "2i", 0.5103, 0.2523, 0.3625], ["H", "2i", 0.0613, 0.6798, 0.4313], ["H", "2i", 0.1488, 0.9246, 0.7467], ["H", "2i", 0.1033, 0.8256, 0.9939], ["H", "2i", 0.3056, 0.0423, 0.4281], ["H", "2i", 0.4055, 1.0395, 0.8474], ["H", "2i", 0.2762, 0.1123, 0.9683], ["H", "2i", 0.3418, 0.7371, 0.2182], ["H", "2i", 0.3975, 0.4365, 0.1053]], "relaxed_in": "r²SCAN+rVV10", "starting_structure": "a measured one from the Crystallography Open Database"}, "values": {"electron_mass_mₑ": 4.8, "electron_masses_by_direction_mₑ": {"at 18° from [1−10]": 3.8, "at 7° from [111]": 5.1, "at 14° from [10−1]": 6.1}, "electron_density_of_states_mass_mₑ": 5.2, "effective_density_of_conduction_states_at_300_K_per_cm3": 3e+20, "conduction_bottom_at": "near k = (0.02, 0.59, −0.35)", "distance_to_the_next_conduction_band_eV": 0.04, "hole_mass_mₑ": 12, "hole_masses_by_direction_mₑ": {"at 8° from a": 6.1, "at 19° from [01−1]": 19, "at 16° from [111]": 34}, "hole_density_of_states_mass_mₑ": 12, "effective_density_of_valence_states_at_300_K_per_cm3": 1e+21, "valence_top_at": "zone-boundary point k = (0.5, −0.5, 0)", "distance_to_the_next_valence_band_eV": 0.11}, "ground_state": {"method": "r²SCAN+rVV10", "program": "dft", "energy_above_hull_meV_per_atom": 460, "magnetic_order": "none"}, "notes_on_the_results": {"notes": ["The remaining notes are on the crystal's structure and ground state.", "Its volume ends 6% smaller than in the measured structure from which it began. The calculation leaves out thermal and zero-point expansion."], "on_the_method": {"known_error": "We have no test on crystals of molecules or on bands as narrow as its electrons' and holes', whose masses depend strongly on the functional, and whose real carriers often hop as small polarons."}}, "run_times": {"this_property": ["r²SCAN+rVV10 single point with band energies, 6 runs (46 atoms, 3×3×3 k-mesh): from 7 s (bands at 2 k-points) to 1.7 min (bands at 320 k-points) on 16 vCPUs, summing to 3.5 min.", "BoltzTraP2, band interpolation and Boltzmann transport (46 atoms, 8 bands, 403 irreducible k-points): 5 s on 4 vCPUs (Intel Xeon).", "Together these used 56 vCPU-minutes."]}}